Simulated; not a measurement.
{"material": "LaGa₂ on GaN(0001)", "family": "contacts to nitride semiconductors", "design": {"semiconductor": "GaN", "face": "(0001)", "contact": "LaGa2"}, "name": "LaGa₂ on GaN(0001)", "semiconductor": "GaN", "semiconductor_face": "(0001)", "contact": "LaGa2", "contact_structure": "relaxed from COD 8101139", "contact_space_group": "P6/mmm", "spin": "none, so any magnetic order is left out", "terminating_element": null, "segregated_element": null, "method": "Periodic cells of alternating semiconductor and contact, each with two interfaces and its own orientation of the contact, which takes the strain. The learned potential PET-MAD chose each cell's endings and arrangement. Our DFT code then relaxed all but the semiconductor's middle in r²SCAN (PAW, 480 eV). A barrier joins r²SCAN's Fermi level to the bulk's HSE06 band edges through the electrostatic potential in that middle, with spin–orbit coupling in the valence edge. It is the named face's, and the interface energy is the mean of that face's and the opposite one's. The interface energy is against the bulk semiconductor and the strained contact, whose strain energy is the learned potential's, at the chemical potentials given, which are in the middle of any range that is left free, and against the pure element for any added atoms. That with no reservoir has each cell at the potentials that favour it least, of those that the two crystals allow. A relaxation has settled once its forces are under 0.12 eV/Å and the next step promises under 0.03 eV, or once they are under 0.35 eV/Å and two steps have gained under 0.03 eV.", "check_against_measurements": {"summary": "This method failed its comparison with measurements on such contacts. Against published electron barriers of 13 contacts on GaN and AlN, it was 1.16 eV off (root mean square), though studies of n-type and p-type layers differ by more than that among themselves. Within one study, the difference between two contacts was 1.00 eV off, which is worse than the 0.42 eV of predicting none. AlGaN₂, BN, most compounds and interface energies are unchecked. That comparison came before the search was made to favour stoichiometric faces, and a rerun of most of its cases was still worse than predicting none. The calculated gaps of GaN and AlN are 3.15 and 5.61 eV, against a measured 3.43 (Liu et al., MRS Proceedings) and 6.02 (Physical Review B 82, 075208, 2010). So these values are this method's, and aren't known to be a real contact's.", "properties": {}}, "notes": ["on this polar face the barrier is rough, as the potential's slope in the semiconductor's middle is followed in a straight line to the face", "every interface is clean and at 0 K; the search lets the outer 3 to 4 Å of each crystal mix, which for a reactive metal can take up most or all of the contact, as that may be only 11 Å thick", "the search is short and can miss the lowest arrangement, and the barriers have no image lowering or band bending", "the k-mesh is shifted to leave out the zone's centre, so states at a band's very edge aren't sampled; a negative barrier means that the Fermi level lies in the band, and its size is rough", "VASP supplied the band edges' small steps from the k-mesh to the true extrema, and the spin–orbit shift", "in choosing the cells, any more or less N than a stoichiometric face has was priced at whichever end of the semiconductor's range of chemical potentials favours it least", "the search could add or remove outer atoms, so the element that meets the contact needn't be the one that usually ends this face"], "caution": "Some of these results are doubtful; see the notes after them.", "electron_barrier_eV": 0.31, "hole_barrier_eV": 2.84, "hse06_band_gap_eV": 3.15, "interface_energy_J_per_m2": 1.14, "interface_energy_with_no_reservoir_J_per_m2": 2.04, "values_are": "means over the cells", "cells_without_a_result": 0, "barrier_standard_error_eV": 0.31, "barrier_standard_error_is": "from these cells' scatter", "chemical_potentials_against_the_elements_eV": {"Ga": -0.62, "N": -0.69, "La": -1.23}, "cells": [{"contact_face": "(0001)", "contact_strains_percent": [-1.8, -1.8], "area_angstrom2": 61.6, "formula": "Ga85La16N63", "electron_barrier_eV": 0.62, "hole_barrier_eV": 2.53, "interface_energy_J_per_m2": 0.93, "rough_electron_barrier_at_the_opposite_face_eV": 0.96, "k_mesh": [4, 4, 1], "largest_force_eV_per_angstrom": 0.337, "relaxation_settled": true, "thickest_mixed_layer_angstrom": 0.1, "contact_atoms": 40, "contact_atoms_over_3.6_angstrom_from_the_semiconductors": 31, "structure_from_the_learned_potential": {"lattice_angstrom": [[-1.594, 8.284, 0.0], [-6.377, -5.523, 0.0], [1.26, 1.675, 39.297]], "species": ["Ga", "Ga", "Ga", "Ga", "Ga", "Ga", "Ga", "Ga", "La", "La", "La", "La", "N", "N", "N", "N", "N", "N", "N", "Ga", "Ga", "Ga", "Ga", "Ga", "Ga", "Ga", "N", "N", "N", "N", "N", "N", "N", "Ga", "Ga", "Ga", "Ga", "Ga", "Ga", "Ga", "N", "N", "N", "N", "N", "N", "N", "Ga", "Ga", "Ga", "Ga", "Ga", "Ga", "Ga", "N", "N", "N", "N", "N", "N", "N", "Ga", "Ga", "Ga", "Ga", "Ga", "Ga", "Ga", "N", "N", "N", "N", "N", "N", "N", "Ga", "Ga", "Ga", "Ga", "Ga", "Ga", "Ga", "N", "N", "N", "N", "N", "N", "N", "Ga", "Ga", "Ga", "Ga", "Ga", "Ga", "Ga", "N", "N", "N", "N", "N", "N", "N", "Ga", "Ga", "Ga", "Ga", "Ga", "Ga", "Ga", "Ga", "Ga", "Ga", "N", "N", "N", "N", "N", "N", "Ga", "N", "Ga", "Ga", "Ga", "Ga", "Ga", "Ga", "N", "N", "Ga", "N", "N", "Ga", "N", "N", "N", "La", "La", "La", "La", "Ga", "Ga", "Ga", "Ga", "Ga", "Ga", "Ga", "Ga", "La", "La", "La", "La", "Ga", "Ga", "Ga", "Ga", "Ga", "Ga", "Ga", "Ga", "La", "La", "La", "La"], "cartesian_positions_angstrom": [[-1.635, 7.42, -15.186], [-0.816, 3.259, -15.192], [-3.992, 0.52, -15.172], [-4.805, 4.648, -15.126], [-6.397, 0.056, -15.01], [-2.408, -1.338, -14.843], [-5.608, -4.08, -14.854], [-3.212, 2.806, -14.838], [-5.696, 2.323, -12.827], [-2.306, 5.059, -12.828], [-4.801, -1.685, -12.812], [-1.61, 0.951, -12.571], [-0.002, 0.006, -10.831], [-3.178, 0.007, -10.818], [-1.594, 2.751, -10.816], [-6.371, -0.006, -10.806], [-4.759, -2.708, -10.684], [-3.151, 5.484, -10.675], [-4.834, 2.756, -10.678], [-4.779, 4.607, -10.07], [-1.591, -0.955, -10.072], [-6.334, -3.662, -10.072], [-3.224, 1.866, -10.066], [-6.444, 1.804, -9.996], [-1.526, 4.554, -9.995], [-4.768, -0.84, -9.984], [-1.591, -0.917, -8.125], [-6.374, -3.682, -8.125], [-3.185, 1.842, -8.121], [-4.78, 4.604, -8.11], [-6.393, 1.833, -8.077], [-1.574, 4.592, -8.076], [-4.777, -0.9, -8.069], [-3.189, 5.522, -7.471], [-4.781, 2.768, -7.47], [-4.776, -2.763, -7.467], [-0.01, 0.008, -7.456], [-1.59, 2.748, -7.456], [-3.171, 0.011, -7.453], [-6.375, 0.002, -7.42], [-4.783, -2.761, -5.517], [-6.376, 0.001, -5.489], [-3.183, 0.001, -5.51], [-4.781, 2.761, -5.518], [-0.001, 0.003, -5.512], [-1.594, 2.758, -5.511], [-3.186, 5.524, -5.519], [-6.375, -3.679, -4.866], [-1.597, 4.601, -4.866], [-4.777, -0.922, -4.865], [-6.375, 1.847, -4.865], [-1.591, -0.921, -4.866], [-3.189, 1.842, -4.866], [-4.781, 4.603, -4.872], [-6.377, -3.682, -2.917], [-1.594, 4.602, -2.917], [-4.783, -0.92, -2.917], [-6.377, 1.841, -2.917], [-1.594, -0.92, -2.917], [-3.188, 1.841, -2.917], [-4.783, 4.602, -2.917], [-4.783, -2.761, -2.277], [-6.377, 0.0, -2.277], [-3.188, 0.0, -2.277], [-4.783, 2.761, -2.277], [0.0, 0.0, -2.277], [-1.594, 2.761, -2.277], [-3.188, 5.522, -2.277], [-4.783, -2.761, -0.32], [-6.377, 0.0, -0.32], [-3.188, 0.0, -0.32], [-4.783, 2.761, -0.32], [0.0, 0.0, -0.32], [-1.594, 2.761, -0.32], [-3.188, 5.522, -0.32], [-6.377, -3.682, 0.32], [-1.594, 4.602, 0.32], [-4.783, -0.92, 0.32], [-6.377, 1.841, 0.32], [-1.594, -0.92, 0.32], [-3.188, 1.841, 0.32], [-4.783, 4.602, 0.32], [-6.377, -3.682, 2.277], [-1.594, 4.602, 2.277], [-4.783, -0.92, 2.277], [-6.377, 1.841, 2.277], [-1.594, -0.92, 2.277], [-3.188, 1.841, 2.277], [-4.783, 4.602, 2.277], [-4.783, -2.761, 2.917], [-6.377, 0.0, 2.917], [-3.188, 0.0, 2.917], [-4.783, 2.761, 2.917], [0.0, 0.0, 2.917], [-1.594, 2.761, 2.917], [-3.188, 5.522, 2.917], [-4.79, -2.779, 4.867], [-6.406, 0.072, 4.885], [-3.184, -0.001, 4.912], [-4.755, 2.74, 4.934], [-0.013, 0.023, 4.917], [-1.589, 2.753, 4.958], [-3.202, 5.467, 4.8], [-6.364, -3.682, 5.58], [-1.591, 4.614, 5.264], [-4.811, -0.908, 5.59], [-6.386, 1.925, 5.581], [-1.588, -0.969, 5.567], [-3.176, 1.808, 5.633], [-4.778, 4.594, 5.49], [-4.664, -2.374, 7.701], [-3.038, 6.012, 7.632], [-6.067, 0.044, 7.814], [-4.658, 4.826, 7.476], [-3.066, 1.959, 7.664], [-6.261, -3.525, 7.605], [-6.238, 2.005, 7.641], [-1.485, 4.884, 8.166], [-4.645, -0.82, 8.837], [-3.061, 0.282, 8.65], [-1.428, -0.693, 8.727], [-1.451, 2.916, 8.352], [-4.616, 3.038, 8.268], [-6.14, -5.25, 8.503], [-4.736, -0.809, 10.687], [-6.072, 2.125, 10.735], [-1.49, 4.959, 10.338], [-1.43, 3.04, 10.33], [-4.543, 3.05, 10.242], [-1.353, -0.69, 10.652], [-3.02, 0.327, 10.802], [-7.654, 3.126, 10.634], [-3.012, 2.212, 11.034], [-6.25, 0.292, 11.121], [-2.766, 5.886, 11.442], [-4.484, -2.148, 11.977], [-6.493, -3.28, 12.247], [-4.424, 4.55, 12.439], [-1.182, 6.562, 13.201], [-3.629, -0.201, 13.268], [-2.721, 2.321, 14.743], [-6.688, 3.539, 14.983], [-1.138, 0.403, 15.114], [-3.582, 6.351, 15.267], [-5.943, -0.609, 15.336], [-5.092, 1.734, 15.357], [-1.976, 4.511, 15.449], [-4.365, -2.483, 15.521], [-3.518, -0.108, 17.51], [-0.377, 2.61, 17.458], [-4.337, 3.996, 17.476], [-1.158, 6.825, 17.504], [-2.752, 2.184, 19.612], [-5.942, -0.584, 19.578], [-3.55, 6.317, 19.624], [-6.732, 3.566, 19.624], [-1.154, 0.343, 19.886], [-4.35, -2.417, 19.88], [-1.949, 4.482, 19.89], [-5.144, 1.717, 19.9], [-3.53, -0.117, 22.002], [-0.355, 2.646, 22.025], [-4.335, 4.037, 22.003], [-1.161, 6.786, 22.0]]}, "structure_relaxed_in_r2scan": {"lattice_angstrom": [[-1.594, 8.284, 0.0], [-6.377, -5.523, 0.0], [0.98, 1.609, 39.373]], "species": ["Ga", "Ga", "Ga", "Ga", "Ga", "Ga", "Ga", "Ga", "La", "La", "La", "La", "N", "N", "N", "N", "N", "N", "N", "Ga", "Ga", "Ga", "Ga", "Ga", "Ga", "Ga", "N", "N", "N", "N", "N", "N", "N", "Ga", "Ga", "Ga", "Ga", "Ga", "Ga", "Ga", "N", "N", "N", "N", "N", "N", "N", "Ga", "Ga", "Ga", "Ga", "Ga", "Ga", "Ga", "N", "N", "N", "N", "N", "N", "N", "Ga", "Ga", "Ga", "Ga", "Ga", "Ga", "Ga", "N", "N", "N", "N", "N", "N", "N", "Ga", "Ga", "Ga", "Ga", "Ga", "Ga", "Ga", "N", "N", "N", "N", "N", "N", "N", "Ga", "Ga", "Ga", "Ga", "Ga", "Ga", "Ga", "N", "N", "N", "N", "N", "N", "N", "Ga", "Ga", "Ga", "Ga", "Ga", "Ga", "Ga", "Ga", "Ga", "Ga", "N", "N", "N", "N", "N", "N", "Ga", "N", "Ga", "Ga", "Ga", "Ga", "Ga", "Ga", "N", "N", "Ga", "N", "N", "Ga", "N", "N", "N", "La", "La", "La", "La", "Ga", "Ga", "Ga", "Ga", "Ga", "Ga", "Ga", "Ga", "La", "La", "La", "La", "Ga", "Ga", "Ga", "Ga", "Ga", "Ga", "Ga", "Ga", "La", "La", "La", "La"], "cartesian_positions_angstrom": [[-1.639, 7.4, -15.204], [-0.82, 3.231, -15.19], [-4.003, 0.499, -15.188], [-4.812, 4.625, -15.19], [-6.408, 0.029, -15.028], [-2.417, -1.362, -14.881], [-5.607, -4.109, -14.859], [-3.221, 2.78, -14.87], [-5.699, 2.288, -12.837], [-2.33, 5.04, -12.843], [-4.81, -1.699, -12.83], [-1.611, 0.944, -12.632], [-0.006, 0.004, -10.809], [-3.183, 0.003, -10.802], [-1.598, 2.752, -10.805], [-6.375, -0.002, -10.793], [-4.767, -2.706, -10.67], [-3.151, 5.482, -10.663], [-4.84, 2.751, -10.667], [-4.785, 4.604, -10.082], [-1.597, -0.952, -10.083], [-6.346, -3.668, -10.084], [-3.222, 1.861, -10.081], [-6.451, 1.804, -9.997], [-1.529, 4.554, -10.001], [-4.774, -0.841, -9.99], [-1.596, -0.919, -8.113], [-6.378, -3.684, -8.114], [-3.188, 1.841, -8.112], [-4.784, 4.602, -8.1], [-6.396, 1.832, -8.067], [-1.578, 4.59, -8.069], [-4.781, -0.901, -8.063], [-3.192, 5.52, -7.477], [-4.784, 2.766, -7.476], [-4.78, -2.765, -7.475], [-0.015, 0.007, -7.46], [-1.594, 2.746, -7.461], [-3.175, 0.009, -7.458], [-6.378, -0.001, -7.423], [-4.785, -2.762, -5.513], [-6.377, -0.0, -5.484], [-3.185, 0.001, -5.505], [-4.782, 2.76, -5.513], [-0.003, 0.002, -5.506], [-1.595, 2.757, -5.506], [-3.188, 5.523, -5.514], [-6.376, -3.68, -4.87], [-1.599, 4.599, -4.87], [-4.779, -0.923, -4.87], [-6.377, 1.846, -4.87], [-1.593, -0.923, -4.871], [-3.191, 1.841, -4.871], [-4.783, 4.602, -4.878], [-6.377, -3.682, -2.917], [-1.594, 4.602, -2.917], [-4.783, -0.92, -2.917], [-6.377, 1.841, -2.917], [-1.594, -0.92, -2.917], [-3.188, 1.841, -2.917], [-4.783, 4.602, -2.917], [-4.783, -2.761, -2.277], [-6.377, 0.0, -2.277], [-3.188, 0.0, -2.277], [-4.783, 2.761, -2.277], [0.0, 0.0, -2.277], [-1.594, 2.761, -2.277], [-3.188, 5.522, -2.277], [-4.783, -2.761, -0.32], [-6.377, 0.0, -0.32], [-3.188, 0.0, -0.32], [-4.783, 2.761, -0.32], [0.0, 0.0, -0.32], [-1.594, 2.761, -0.32], [-3.188, 5.522, -0.32], [-6.377, -3.682, 0.32], [-1.594, 4.602, 0.32], [-4.783, -0.92, 0.32], [-6.377, 1.841, 0.32], [-1.594, -0.92, 0.32], [-3.188, 1.841, 0.32], [-4.783, 4.602, 0.32], [-6.377, -3.682, 2.277], [-1.594, 4.602, 2.277], [-4.783, -0.92, 2.277], [-6.377, 1.841, 2.277], [-1.594, -0.92, 2.277], [-3.188, 1.841, 2.277], [-4.783, 4.602, 2.277], [-4.783, -2.761, 2.917], [-6.377, 0.0, 2.917], [-3.188, 0.0, 2.917], [-4.783, 2.761, 2.917], [0.0, 0.0, 2.917], [-1.594, 2.761, 2.917], [-3.188, 5.522, 2.917], [-4.793, -2.766, 4.858], [-6.386, 0.01, 4.864], [-3.177, 0.012, 4.858], [-4.784, 2.752, 4.874], [0.012, 0.003, 4.87], [-1.591, 2.749, 4.881], [-3.189, 5.519, 4.901], [-6.37, -3.69, 5.542], [-1.57, 4.581, 5.49], [-4.778, -0.915, 5.468], [-6.376, 1.847, 5.548], [-1.584, -0.888, 5.489], [-3.192, 1.841, 5.543], [-4.817, 4.586, 5.49], [-4.799, -2.728, 8.19], [-3.202, 5.53, 7.749], [-6.311, 0.029, 8.098], [-4.805, 4.604, 7.458], [-3.172, 1.838, 7.489], [-6.36, -3.704, 7.482], [-6.353, 1.87, 7.496], [-1.568, 4.595, 7.499], [-4.762, -0.879, 7.39], [-3.194, -0.003, 8.129], [-1.556, -0.881, 7.49], [-1.565, 2.704, 8.159], [-4.75, 2.786, 8.216], [-6.32, -5.504, 8.248], [-4.762, -1.542, 10.258], [-6.216, 1.779, 10.817], [-1.576, 4.58, 10.431], [-1.63, 2.746, 10.084], [-4.741, 2.782, 10.107], [-1.598, -0.916, 10.797], [-3.237, -0.22, 10.082], [-7.935, 2.66, 10.186], [-3.233, 1.788, 10.838], [-6.288, -0.127, 10.071], [-2.879, 5.519, 11.357], [-4.669, -2.374, 11.998], [-6.653, -3.728, 11.879], [-4.638, 4.156, 12.384], [-1.549, 6.474, 13.196], [-4.018, -0.31, 12.985], [-3.046, 2.093, 15.102], [-7.03, 3.451, 15.202], [-1.449, 0.259, 15.072], [-3.874, 6.221, 15.335], [-6.249, -0.684, 15.36], [-5.423, 1.635, 15.333], [-2.278, 4.358, 15.412], [-4.656, -2.545, 15.352], [-3.821, -0.192, 17.481], [-0.659, 2.525, 17.473], [-4.651, 3.91, 17.482], [-1.453, 6.714, 17.487], [-3.034, 2.097, 19.827], [-6.227, -0.668, 19.788], [-3.832, 6.234, 19.819], [-7.021, 3.479, 19.832], [-1.44, 0.254, 19.726], [-4.631, -2.503, 19.702], [-2.238, 4.398, 19.701], [-5.43, 1.631, 19.768], [-3.835, -0.206, 22.024], [-0.645, 2.564, 22.043], [-4.623, 3.941, 22.027], [-1.436, 6.702, 22.034]]}}, {"contact_face": "(10-11)", "contact_strains_percent": [-1.1, -5.3], "area_angstrom2": 70.4, "formula": "Ga88La17N68", "electron_barrier_eV": 0.0, "hole_barrier_eV": 3.15, "interface_energy_J_per_m2": 1.36, "rough_electron_barrier_at_the_opposite_face_eV": 0.86, "k_mesh": [4, 4, 1], "largest_force_eV_per_angstrom": 0.247, "relaxation_settled": false, "thickest_mixed_layer_angstrom": 1.6, "contact_atoms": 40, "contact_atoms_over_3.6_angstrom_from_the_semiconductors": 26, "structure_from_the_learned_potential": {"lattice_angstrom": [[-1.594, 8.284, 0.0], [-7.971, -2.761, 0.0], [1.994, 5.448, 36.077]], "species": ["La", "La", "La", "Ga", "Ga", "Ga", "Ga", "Ga", "La", "La", "La", "La", "N", "N", "N", "N", "N", "N", "N", "N", "Ga", "Ga", "Ga", "Ga", "Ga", "Ga", "Ga", "Ga", "N", "N", "N", "N", "N", "N", "N", "N", "Ga", "Ga", "Ga", "Ga", "Ga", "Ga", "Ga", "Ga", "N", "N", "N", "N", "N", "N", "N", "N", "Ga", "Ga", "Ga", "Ga", "Ga", "Ga", "Ga", "Ga", "N", "N", "N", "N", "N", "N", "N", "N", "Ga", "Ga", "Ga", "Ga", "Ga", "Ga", "Ga", "Ga", "N", "N", "N", "N", "N", "N", "N", "N", "Ga", "Ga", "Ga", "Ga", "Ga", "Ga", "Ga", "Ga", "N", "N", "N", "N", "N", "N", "N", "N", "Ga", "Ga", "Ga", "Ga", "Ga", "Ga", "Ga", "Ga", "N", "N", "N", "N", "N", "N", "N", "N", "Ga", "Ga", "Ga", "Ga", "Ga", "Ga", "Ga", "Ga", "Ga", "Ga", "N", "N", "N", "N", "Ga", "Ga", "N", "N", "Ga", "Ga", "N", "Ga", "N", "Ga", "La", "N", "La", "N", "N", "Ga", "La", "La", "Ga", "N", "Ga", "Ga", "Ga", "La", "Ga", "Ga", "La", "La", "Ga", "Ga", "Ga", "Ga", "Ga", "Ga", "La", "La", "La", "Ga", "Ga", "Ga", "Ga", "Ga", "Ga"], "cartesian_positions_angstrom": [[-5.273, 5.743, -16.188], [-7.494, 1.905, -16.188], [-1.585, 1.098, -16.013], [-4.496, 2.726, -15.864], [-6.464, -0.901, -15.05], [-2.327, 6.326, -15.085], [-2.756, 3.789, -14.281], [-6.09, 3.647, -14.164], [-8.275, 5.12, -12.772], [-4.366, 1.511, -12.702], [-4.459, 6.137, -12.544], [-8.18, 0.947, -12.469], [-6.405, 0.053, -10.874], [-3.191, -0.007, -10.904], [-6.391, 5.503, -10.836], [-8.016, 2.761, -10.769], [-9.505, 5.497, -10.707], [-4.733, 2.717, -10.708], [-1.549, 2.791, -10.703], [-3.251, 5.546, -10.677], [-4.823, -0.912, -10.15], [-7.936, -0.956, -10.048], [-3.161, 7.424, -10.054], [-6.376, 1.867, -10.05], [-3.1, 1.84, -10.011], [-4.824, 4.534, -10.02], [-7.938, 4.553, -9.944], [-1.66, 4.649, -9.996], [-4.782, -0.917, -8.179], [-7.954, -0.921, -8.112], [-6.378, 1.842, -8.115], [-3.19, 7.38, -8.114], [-3.172, 1.833, -8.092], [-4.794, 4.595, -8.093], [-7.96, 4.594, -8.047], [-1.602, 4.613, -8.073], [-6.362, -0.002, -7.472], [-3.198, -0.008, -7.466], [-4.78, 2.754, -7.454], [-7.975, -2.754, -7.446], [-3.201, 5.536, -7.456], [-6.369, 5.545, -7.451], [-1.577, 2.762, -7.451], [-7.966, 2.747, -7.428], [-6.372, -0.0, -5.525], [-7.968, 2.757, -5.496], [-3.192, -0.004, -5.521], [-4.779, 2.76, -5.513], [-6.374, 5.531, -5.512], [-0.002, -0.0, -5.507], [-1.59, 2.761, -5.51], [-3.192, 5.526, -5.514], [-7.966, -0.919, -4.865], [-1.597, 4.603, -4.863], [-4.782, -0.917, -4.861], [-6.371, 1.838, -4.862], [-7.968, 4.604, -4.865], [-3.191, 7.365, -4.864], [-3.185, 1.839, -4.868], [-4.782, 4.603, -4.865], [-7.971, -0.92, -2.917], [-1.594, 4.602, -2.917], [-4.783, -0.92, -2.917], [-6.377, 1.841, -2.917], [-7.971, 4.602, -2.917], [-3.188, 7.363, -2.917], [-3.188, 1.841, -2.917], [-4.783, 4.602, -2.917], [-6.377, 0.0, -2.277], [-7.971, 2.761, -2.277], [-3.188, 0.0, -2.277], [-4.783, 2.761, -2.277], [-6.377, 5.522, -2.277], [0.0, 0.0, -2.277], [-1.594, 2.761, -2.277], [-3.188, 5.522, -2.277], [-6.377, 0.0, -0.32], [-7.971, 2.761, -0.32], [-3.188, 0.0, -0.32], [-4.783, 2.761, -0.32], [-6.377, 5.522, -0.32], [0.0, 0.0, -0.32], [-1.594, 2.761, -0.32], [-3.188, 5.522, -0.32], [-7.971, -0.92, 0.32], [-1.594, 4.602, 0.32], [-4.783, -0.92, 0.32], [-6.377, 1.841, 0.32], [-7.971, 4.602, 0.32], [-3.188, 7.363, 0.32], [-3.188, 1.841, 0.32], [-4.783, 4.602, 0.32], [-7.971, -0.92, 2.277], [-1.594, 4.602, 2.277], [-4.783, -0.92, 2.277], [-6.377, 1.841, 2.277], [-7.971, 4.602, 2.277], [-3.188, 7.363, 2.277], [-3.188, 1.841, 2.277], [-4.783, 4.602, 2.277], [-6.377, 0.0, 2.917], [-7.971, 2.761, 2.917], [-3.188, 0.0, 2.917], [-4.783, 2.761, 2.917], [-6.377, 5.522, 2.917], [0.0, 0.0, 2.917], [-1.594, 2.761, 2.917], [-3.188, 5.522, 2.917], [-6.405, -0.008, 4.935], [-7.952, 2.72, 4.857], [-3.206, 0.03, 4.905], [-4.788, 2.72, 4.872], [-6.39, 5.558, 4.823], [0.021, 0.024, 4.88], [-1.58, 2.718, 4.922], [-3.182, 5.544, 4.996], [-7.962, -0.945, 5.662], [-1.541, 4.545, 5.459], [-4.796, -0.892, 5.515], [-6.364, 1.818, 5.56], [-7.985, 4.57, 5.496], [-3.172, 7.492, 5.486], [-3.193, 1.863, 5.588], [-4.856, 4.556, 5.356], [-6.782, 5.318, 7.471], [-3.311, 5.58, 7.344], [-3.173, 7.446, 7.514], [-3.239, 1.88, 7.545], [-4.928, 4.631, 7.329], [-4.89, -0.987, 7.54], [-1.662, 2.799, 8.414], [-8.006, 3.05, 7.771], [-1.627, 4.692, 7.51], [-7.897, 4.57, 9.033], [-3.264, 0.007, 8.219], [-4.777, 2.893, 8.212], [-6.417, 1.905, 7.601], [-1.72, 8.287, 8.613], [-7.995, -0.968, 7.71], [-6.422, 0.059, 8.302], [-6.47, 6.13, 10.262], [-4.692, 3.582, 10.022], [-2.779, 5.336, 10.378], [-2.345, 8.132, 10.489], [-6.251, -0.039, 10.274], [-2.722, 0.051, 10.691], [-6.693, 2.706, 11.082], [-8.346, -0.635, 11.394], [-3.57, 2.572, 11.289], [-9.001, 2.723, 11.764], [-8.971, 4.732, 11.879], [-5.098, 0.268, 11.898], [-4.663, 4.486, 13.199], [-1.457, 5.07, 14.039], [-6.554, 0.744, 13.926], [-2.281, 8.061, 14.002], [-7.21, 6.02, 14.205], [-3.508, 1.415, 14.166], [-4.074, 6.525, 14.804], [-8.396, -0.673, 14.751], [-6.159, 3.039, 14.712], [-5.51, 7.463, 16.611], [-1.797, 2.87, 16.657], [-7.675, 3.794, 16.551], [-4.511, 4.403, 17.184], [-2.397, 8.101, 17.109], [-6.606, 0.824, 17.105], [-3.559, 1.42, 17.69], [-9.381, 2.362, 17.642], [-7.184, 5.952, 17.609], [-4.69, 2.106, 20.028], [-2.652, 5.785, 19.759], [-7.074, -1.346, 19.288]]}, "structure_relaxed_in_r2scan": {"lattice_angstrom": [[-1.594, 8.284, 0.0], [-7.971, -2.761, 0.0], [2.164, 4.991, 36.084]], "species": ["La", "La", "La", "Ga", "Ga", "Ga", "Ga", "Ga", "La", "La", "La", "La", "N", "N", "N", "N", "N", "N", "N", "N", "Ga", "Ga", "Ga", "Ga", "Ga", "Ga", "Ga", "Ga", "N", "N", "N", "N", "N", "N", "N", "N", "Ga", "Ga", "Ga", "Ga", "Ga", "Ga", "Ga", "Ga", "N", "N", "N", "N", "N", "N", "N", "N", "Ga", "Ga", "Ga", "Ga", "Ga", "Ga", "Ga", "Ga", "N", "N", "N", "N", "N", "N", "N", "N", "Ga", "Ga", "Ga", "Ga", "Ga", "Ga", "Ga", "Ga", "N", "N", "N", "N", "N", "N", "N", "N", "Ga", "Ga", "Ga", "Ga", "Ga", "Ga", "Ga", "Ga", "N", "N", "N", "N", "N", "N", "N", "N", "Ga", "Ga", "Ga", "Ga", "Ga", "Ga", "Ga", "Ga", "N", "N", "N", "N", "N", "N", "N", "N", "Ga", "Ga", "Ga", "Ga", "Ga", "Ga", "Ga", "Ga", "Ga", "Ga", "N", "N", "N", "N", "Ga", "Ga", "N", "N", "Ga", "Ga", "N", "Ga", "N", "Ga", "La", "N", "La", "N", "N", "Ga", "La", "La", "Ga", "N", "Ga", "Ga", "Ga", "La", "Ga", "Ga", "La", "La", "Ga", "Ga", "Ga", "Ga", "Ga", "Ga", "La", "La", "La", "Ga", "Ga", "Ga", "Ga", "Ga", "Ga"], "cartesian_positions_angstrom": [[-5.257, 5.744, -16.17], [-7.538, 1.911, -16.22], [-1.512, 1.191, -16.052], [-4.476, 2.735, -15.819], [-6.325, -0.883, -14.97], [-2.316, 6.341, -15.138], [-2.607, 3.803, -14.315], [-6.185, 3.637, -14.185], [-8.321, 5.1, -12.822], [-4.367, 1.49, -12.755], [-4.456, 6.01, -12.616], [-8.152, 0.91, -12.506], [-6.396, 0.052, -10.816], [-3.199, 0.003, -10.877], [-6.394, 5.498, -10.802], [-8.01, 2.759, -10.745], [-9.512, 5.504, -10.691], [-4.743, 2.718, -10.706], [-1.544, 2.784, -10.678], [-3.252, 5.537, -10.66], [-4.814, -0.916, -10.162], [-7.938, -0.953, -10.042], [-3.177, 7.416, -10.087], [-6.378, 1.866, -10.052], [-3.109, 1.842, -10.036], [-4.827, 4.535, -10.024], [-7.943, 4.557, -9.966], [-1.655, 4.642, -10.02], [-4.783, -0.919, -8.154], [-7.956, -0.922, -8.084], [-6.38, 1.843, -8.091], [-3.195, 7.378, -8.111], [-3.178, 1.833, -8.088], [-4.797, 4.593, -8.078], [-7.963, 4.594, -8.045], [-1.604, 4.611, -8.068], [-6.362, -0.003, -7.476], [-3.198, -0.008, -7.476], [-4.78, 2.752, -7.459], [-7.979, -2.76, -7.458], [-3.201, 5.535, -7.472], [-6.374, 5.541, -7.46], [-1.584, 2.762, -7.464], [-7.971, 2.749, -7.439], [-6.372, -0.001, -5.512], [-7.969, 2.758, -5.49], [-3.192, -0.002, -5.513], [-4.781, 2.759, -5.502], [-6.377, 5.528, -5.503], [-0.003, -0.001, -5.501], [-1.592, 2.761, -5.504], [-3.193, 5.526, -5.509], [-7.968, -0.919, -4.876], [-1.599, 4.602, -4.874], [-4.782, -0.918, -4.871], [-6.374, 1.837, -4.872], [-7.971, 4.603, -4.874], [-3.192, 7.364, -4.874], [-3.186, 1.838, -4.876], [-4.783, 4.603, -4.876], [-7.971, -0.92, -2.917], [-1.594, 4.602, -2.917], [-4.783, -0.92, -2.917], [-6.377, 1.841, -2.917], [-7.971, 4.602, -2.917], [-3.188, 7.363, -2.917], [-3.188, 1.841, -2.917], [-4.783, 4.602, -2.917], [-6.377, 0.0, -2.277], [-7.971, 2.761, -2.277], [-3.188, 0.0, -2.277], [-4.783, 2.761, -2.277], [-6.377, 5.522, -2.277], [0.0, 0.0, -2.277], [-1.594, 2.761, -2.277], [-3.188, 5.522, -2.277], [-6.377, 0.0, -0.32], [-7.971, 2.761, -0.32], [-3.188, 0.0, -0.32], [-4.783, 2.761, -0.32], [-6.377, 5.522, -0.32], [0.0, 0.0, -0.32], [-1.594, 2.761, -0.32], [-3.188, 5.522, -0.32], [-7.971, -0.92, 0.32], [-1.594, 4.602, 0.32], [-4.783, -0.92, 0.32], [-6.377, 1.841, 0.32], [-7.971, 4.602, 0.32], [-3.188, 7.363, 0.32], [-3.188, 1.841, 0.32], [-4.783, 4.602, 0.32], [-7.971, -0.92, 2.277], [-1.594, 4.602, 2.277], [-4.783, -0.92, 2.277], [-6.377, 1.841, 2.277], [-7.971, 4.602, 2.277], [-3.188, 7.363, 2.277], [-3.188, 1.841, 2.277], [-4.783, 4.602, 2.277], [-6.377, 0.0, 2.917], [-7.971, 2.761, 2.917], [-3.188, 0.0, 2.917], [-4.783, 2.761, 2.917], [-6.377, 5.522, 2.917], [0.0, 0.0, 2.917], [-1.594, 2.761, 2.917], [-3.188, 5.522, 2.917], [-6.403, 0.015, 4.882], [-7.95, 2.735, 4.874], [-3.196, 0.039, 4.844], [-4.782, 2.721, 4.859], [-6.408, 5.526, 4.923], [-0.008, 0.027, 4.852], [-1.571, 2.739, 4.89], [-3.164, 5.528, 4.887], [-7.955, -0.926, 5.627], [-1.533, 4.552, 5.533], [-4.788, -0.819, 5.471], [-6.366, 1.828, 5.612], [-8.072, 4.543, 5.48], [-3.204, 7.437, 5.448], [-3.167, 1.86, 5.578], [-4.769, 4.546, 5.367], [-6.433, 5.527, 7.368], [-3.206, 5.574, 7.526], [-3.196, 7.43, 7.38], [-3.163, 1.858, 7.495], [-4.798, 4.589, 7.353], [-4.756, -0.887, 7.438], [-1.567, 2.735, 8.384], [-7.905, 2.745, 8.404], [-1.598, 4.611, 7.504], [-8.022, 4.553, 7.457], [-3.174, 0.041, 8.264], [-4.727, 2.778, 8.214], [-6.327, 1.805, 7.562], [-1.623, 8.196, 8.271], [-7.935, -0.977, 7.595], [-6.332, -0.041, 8.308], [-6.137, 5.661, 10.316], [-4.587, 3.283, 10.054], [-2.435, 4.962, 10.451], [-1.965, 7.787, 10.177], [-6.106, -0.43, 10.203], [-2.386, -0.565, 10.601], [-6.498, 2.318, 11.323], [-8.158, -1.018, 11.257], [-3.407, 2.018, 11.064], [-8.79, 2.433, 11.962], [-8.715, 4.43, 11.744], [-4.975, -0.187, 11.832], [-4.441, 4.045, 13.455], [-1.291, 4.71, 14.164], [-6.434, 0.336, 13.926], [-2.205, 7.743, 13.803], [-7.136, 5.652, 14.202], [-3.36, 1.012, 14.054], [-3.959, 6.203, 14.729], [-8.254, -1.079, 14.793], [-5.99, 2.617, 14.796], [-5.321, 7.07, 16.594], [-1.593, 2.431, 16.713], [-7.481, 3.372, 16.588], [-4.306, 4.022, 17.182], [-2.228, 7.679, 17.048], [-6.419, 0.377, 17.105], [-3.41, 1.03, 17.656], [-9.186, 1.944, 17.648], [-7.024, 5.551, 17.556], [-4.471, 1.661, 20.043], [-2.514, 5.404, 19.67], [-6.923, -1.813, 19.262]]}}], "notes_on_the_results": {"notes": ["the relaxation of cell 2 stopped before it had settled, so those values aren't a fully relaxed interface's", "at electron barriers under 0.29 eV the Fermi level is inside r²SCAN's own conduction band, whose electrons may hold the barrier up", "in 1 of its 2 cells the two crystals have mixed, so the interface isn't abrupt: the barrier there is that of the mixed layer found, and not of the contact's own crystal and face, and the interface energy includes the heat of that reaction, as far as this thin cell and short search let it go", "the search could add or remove atoms at the chemical potentials given, as if from a reservoir, and the interface energy includes what that gained; had the two crystals been their only source, with pure elements left over, the same cells would give 2.04 J/m², or less if those elements reacted in turn"]}, "run_times": ["structure search with the learned potential PET-MAD, 2 runs (164 to 173 atoms): 721 to 766 s each on 16 vCPUs (AMD EPYC).", "r²SCAN relaxation in our DFT code, 2 runs (164 to 173 atoms): 477 to 874 s each on 16 vCPUs (AMD EPYC).", "r²SCAN single point in our DFT code (164 atoms): 1,425 s on 16 vCPUs (Intel Xeon).", "r²SCAN single point in our DFT code (173 atoms): 219 s on 16 vCPUs (AMD EPYC)."]}